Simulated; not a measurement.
{"formula": "PdCu2Ag", "space_group": "P4/mmm", "property": "relaxed structure and formation energy", "method": {"name": "r²SCAN", "program": "dft", "known_error": "On alloys and other crystals with few anions or none in our tests, it missed measured formation enthalpies by 0.05 eV per atom and volumes by 1.5% on average. Its competing phases and elements may have used any of our builds. Put on one zero, their energies agreed within 0.13 meV per atom in nine of ten, but about one magnetic run in fifty ended in another state."}, "notes": ["A learned potential took the relaxation's first steps, and DFT finished it. No distortion of lower symmetry was looked for, except any that an order of spins or orbitals brings, so the crystal may be unstable against one.", "The hull is built from a list of measured and predicted phases of these elements, in the same method. Most of those were relaxed by a learned potential and then loosely by DFT, which in a few left the potential's cell as it was.", "In our tests the cohesive energies of 22 transition metals missed by 0.4 eV per atom on average, and a compound carries its elements' errors in proportion.", "The states at the Fermi level are averaged over about 0.1 eV.", "The formation energy is relative to fcc Pd (ferromagnetic in r²SCAN, unlike the real metal; the moments lower that metal by about 10 meV per Pd atom), fcc Cu and fcc Ag."], "caution": "Some of these results are doubtful; see the notes after them.", "values": {"formation_energy_eV_per_atom": -0.034, "energy_above_hull_meV_per_atom": 59, "cohesive_energy_eV_per_atom": 3.72, "band_gap_eV": 0.0, "states_at_fermi_level_per_eV_per_atom": 0.26, "unenhanced_sommerfeld_coefficient_mJ_per_K2_per_mol_of_atoms": 0.62, "density_g_per_cm3": 10.3, "volume_Å3_per_atom": 13.77, "magnetic_order": "none", "dimensions_of_bonding": 3, "is_polar": false, "nearest_neighbours_Å": {"Cu–Ag": 2.64, "Pd–Cu": 2.64}, "neighbours": {"Pd": "8 Cu at 2.64 Å and 4 Ag at 2.80 Å [cuboctahedron]", "Cu": "4 Pd at 2.64 Å, 4 Ag at 2.64 Å and 4 Cu at 2.80 Å [cuboctahedron]", "Ag": "8 Cu at 2.64 Å and 4 Pd at 2.80 Å [cuboctahedron]"}, "shortest_distances_of_other_pairs_Å": {"Pd–Pd": 3.5, "Ag–Ag": 3.5}, "lowest_mixture_of_other_formulas": [{"formula": "PdCu3", "space_group": "P4/mmm", "share_of_atoms": 0.667, "formation_energy_eV_per_atom": -0.102, "structure_is_from": "the Materials Project"}, {"formula": "PdAg3", "space_group": "P4/mmm", "share_of_atoms": 0.333, "formation_energy_eV_per_atom": -0.075, "structure_is_by_analogy": true}], "energy_above_that_mixture_meV_per_atom": 59}, "structure": {"cell": {"a": 3.966, "c": 3.501}, "sites": [["Pd", "1a", 0, 0, 0], ["Cu", "2e", 0, 0.5, 0.5], ["Ag", "1c", 0.5, 0.5, 0]], "relaxed_in": "r²SCAN", "before_relaxation": {"source": "a calculated one from the Alexandria database", "space_group": "P4/mmm", "cell": {"a": 4.027, "c": 3.528}, "sites": [["Pd", "1a", 0, 0, 0], ["Cu", "2e", 0, 0.5, 0.5], ["Ag", "1c", 0.5, 0.5, 0]]}}, "notes_on_the_results": {"notes": ["Another structure of this formula, one built by analogy with a form of PdCu₂Au, in space group Fm-3m, lies 5 meV per atom above the crystal, which counts as a tie, and has nearly the same volume.", "No lower state came from starting with parallel spins."]}, "run_times": {"relaxation_and_ground_state": ["The learned potential PET-MAD, first guess at the structure, which DFT may not use (4 atoms): 12 s on 4 vCPUs (AMD EPYC).", "r²SCAN single point, 4 runs (4 atoms): from 5 s (144 k-points, spin-polarised) to 7 s (588 k-points, spin-polarised, light settings) on 4 vCPUs (Intel Xeon), summing to 25 s.", "r²SCAN relaxation (4 atoms, 640 k-points, 5 steps): 12 s on 4 vCPUs (Intel Xeon).", "r²SCAN relaxation (4 atoms, 3,744 k-points, 7 steps): 8 s on 16 vCPUs (AMD EPYC).", "r²SCAN single point with band energies (4 atoms, 768 k-points, bands at 354 k-points): 15 s on 4 vCPUs (Intel Xeon).", "Together these used 6.4 vCPU-minutes."]}}